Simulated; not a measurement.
{"series": "Guests making the same hops into vacancies of amorphous W₂N, in which only the guest changes", "guest": "Ru", "host": "amorphous W₂N", "what": "One Ru atom on a site of W, hopping into a vacancy of that site's element beside it. A real glass needn't diffuse by vacancies, which can close up, above all when it's warm.", "method": "Plane-wave PAW DFT in our DFT code, in neutral cells at the host's own lattice, with a Gaussian smearing of 0.1 eV and no vibrational terms. r²SCAN relaxed the atoms to about 0.025 eV/Å, and ran climbing-image elastic bands to 0.06, at the one k-point (¼, ¼, ¼) and without the program's default test that a top has only one unstable direction. Its energies are single points with a search for lower electronic states, on a shifted 2×2×2 mesh, with a smooth cutoff centred on 510 eV, and are extrapolated to no smearing. PBEsol and RPBE have the same structures, scaled to the host's volume in that functional, with no relaxation or search of their own, so a very low barrier can come out negative. They start from r²SCAN's state, or for a foreign guest from V to Ni afresh, with a moment on it.", "search": "The learned potential PET-MAD-S 1.6 tried 24 random vacancies, each with up to three of its nearest like atoms. 23 stayed open at both ends of a hop with a barrier, and each took its easiest such hop. r²SCAN ran 12 of them for the host's own atom, and these are among those that it confirmed. So they aren't a fair sample of all its sites, and probably favour that atom over a guest. A guest starts from that atom's band. The potential also relaxed three bowed paths for it, and r²SCAN ran the lowest that went another way, if that was about as low. Other neighbours' hops, and the vacancy's way back round the guest, weren't tried.", "definitions": "The substitution energy is that of exchanging a host atom for the guest, with both elements as reservoirs. It and the binding count from any lower state to which the host relaxed once its atom was put back (host_settled_by_eV). A vacancy's formation energy is against its own element too. The binding is positive where the guest makes the vacancy cheaper to form. The barrier is the path's top over its start. The activation over the host's own atom is the guest's barrier, less that atom's on the same hop and less the binding. An element's reference is its crystal, relaxed in each functional: hexagonal close-packed Ru; body-centred cubic W. A rate is (kT/h) exp(−barrier/kT), with that prefactor assumed, for a guest that is already at the start. It ignores the hop back, and so is no rate of diffusion. Neighbours lie within 0.45 Å of the sum of the two covalent radii. Charges and volumes are Bader's, and are null where the program warned of unstable basins at or beside the guest, and for Be, whose charges proved erratic. Moments are Hirshfeld's, and in a host that is otherwise no magnet a small one on the cell alone may be an artefact. atoms_near lists those within 3.6 Å of the guest, by their x, y and z from it in Å. band is at the one k-point, and gives each image's distance of the guest from its start in Å, and its energy in eV. Of the other bands, an unfinished one was usually stopped as too high, so its top is no saddle, and one to no well ends under 0.05 eV below its top. band's_warnings are the program's own codes. estimated_change_at_a_relaxed_volume_eV comes from the pressures and the bulk modulus, and isn't included in any value.", "lab_check": "This sort of host hasn't been checked. In metallic glasses, changes between guests in the main method's mean activation over the host's own atom missed those in measured activation energies of diffusion by 105% of their size.", "known_errors": "Sites differ, and one guest's barriers in one host scatter by a median 60% of their mean. A missed path leaves a barrier too high. Twice as many bowed paths from another seed moved 48 barriers by a mean of 0.000 eV (0.0% of their mean size). Going from the one k-point to the mesh moved 1309 barriers of voids and vacancies by a mean of 0.05 eV (5% of their mean size), and a 3×3×3 mesh then moved 16 voids' barriers by a mean of 0.02 eV (1% of their mean size). VASP's r²SCAN, on the same structures, differed from 23 barriers by a mean of 0.005 eV (0.5% of their mean size). The test of a top's order left 13 voids' barriers unchanged, 12 of them in metallic glasses. Three more, in trial cells of nitrides, gave no comparison, as the repeat found a lower start. No larger cell was tried.", "the_host": {"cells": "3 periodic cells with no surface, chosen from four or five for a low energy and no strong Bragg peak, though so small a cell can be partly ordered or demixed. Learned potentials quenched them from the melt (PET-MAD-S 1.6 at about 300 K/ps), with springs to keep hot anions from pairing. The learned PET-MAD-S 1.6 annealed each briefly and kept whichever of 520 or more local disturbances, swaps of unlike atoms among them, lowered it, and r²SCAN relaxed it to about zero stress. Such a glass can still settle further, and a deposited film can be more porous, less pure or crystalline.", "atoms_in_a_cell": {"N": 36, "W": 72}, "in_r²SCAN_without_spin": {"density_g_cm3": 16.05, "one_cell's_rough_bulk_modulus_GPa": 280, "states_at_the_Fermi_level_per_eV_and_atom": 0.44, "mean_Bader_charges_e": {"N": -1.51, "W": 0.76}}}, "over_the_hops": {"on_W_sites": {"substitution_energy_eV": {"count": 4, "mean": {"r²SCAN": -0.14, "PBEsol": -0.07, "RPBE": -0.13}, "r²SCAN's_range": [-0.4, 0.37], "r²SCAN's_standard_error": 0.18, "methods'_agreement_beyond_0.05_eV": {"on_each_member's_sign": {"agree": 4, "disagree": 0}, "on_each_pair's_order": {"agree": 5, "disagree": 0, "too_close_to_tell": 1}}}, "binding_to_the_vacancy_eV": {"count": 4, "mean": {"r²SCAN": 0.07, "PBEsol": 0.01, "RPBE": 0.07}, "r²SCAN's_range": [-0.23, 0.35], "r²SCAN's_standard_error": 0.12, "methods'_agreement_beyond_0.05_eV": {"on_each_member's_sign": {"agree": 3, "disagree": 0, "too_close_to_tell": 1}, "on_each_pair's_order": {"agree": 6, "disagree": 0}}}, "barrier_eV": {"count": 4, "mean": {"r²SCAN": 1.63, "PBEsol": 1.57}, "r²SCAN's_range": [1.25, 2.28], "r²SCAN's_standard_error": 0.23, "methods'_agreement_beyond_0.05_eV": {"on_each_member's_sign": {"agree": 4, "disagree": 0}, "on_each_pair's_order": {"agree": 5, "disagree": 1}}}, "activation_over_the_host's_own_atom_eV": {"count": 4, "mean": {"r²SCAN": -0.12, "PBEsol": -0.03, "RPBE": -0.12}, "r²SCAN's_range": [-0.8, 0.42], "r²SCAN's_standard_error": 0.27, "methods'_agreement_beyond_0.05_eV": {"on_each_member's_sign": {"agree": 4, "disagree": 0}, "on_each_pair's_order": {"agree": 5, "disagree": 0, "too_close_to_tell": 1}}}}}, "hops": [{"hop": 1, "cell": 1, "between_sites_of": "W", "barrier_eV": {"r²SCAN": 1.25, "PBEsol": 1.17, "RPBE": 1.19}, "end_over_start_eV": {"r²SCAN": 0.31, "PBEsol": 0.28, "RPBE": 0.38}, "substitution_energy_eV": {"r²SCAN": -0.4, "PBEsol": -0.39, "RPBE": -0.41}, "binding_to_the_vacancy_eV": {"r²SCAN": -0.23, "PBEsol": -0.35, "RPBE": -0.22}, "activation_over_the_host's_own_atom_eV": {"r²SCAN": 0.2, "PBEsol": 0.37, "RPBE": 0.19}, "barrier_of_the_host's_own_atom_eV": {"r²SCAN": 1.27, "PBEsol": 1.15, "RPBE": 1.23}, "vacancy's_formation_energy_with_no_guest_eV": {"r²SCAN": 0.19, "PBEsol": 0.34, "RPBE": 0.08}, "log10_of_the_hop's_rate_per_s": {"100 °C": {"r²SCAN": -4.0, "PBEsol": -2.9, "RPBE": -3.2, "spread": 1.1}, "400 °C": {"r²SCAN": 3.8, "PBEsol": 4.4, "RPBE": 4.2, "spread": 0.6}}, "in_r²SCAN": {"with_no_vacancy": {"distance_from_the_site_Å": 0.5, "neighbours": {"N": {"count": 1, "shortest_Å": 2.3, "mean_Å": 2.3}, "W": {"count": 12, "shortest_Å": 2.54, "mean_Å": 2.9}}, "charge_e": -0.52, "volume_Å³": 15.2, "moment_μB": 0.0}, "at_the_start": {"neighbours": {"N": {"count": 2, "shortest_Å": 2.48, "mean_Å": 2.48}, "W": {"count": 11, "shortest_Å": 2.49, "mean_Å": 2.97}}, "charge_e": -0.4, "volume_Å³": 17.1, "moment_μB": 0.0, "atoms_near": "N -0.86 1.26 1.95; W 0.69 -1.71 -1.68; N -0.84 -0.42 -2.31; W 0.04 -0.52 2.52; W 2.39 0.86 -0.74; W -2.07 1.06 -1.30; W 0.99 2.12 1.49; W 0.30 2.65 -0.96; W 1.31 -2.52 1.19; W 2.78 -0.39 1.61; N -1.88 -1.34 2.48; W 0.75 0.67 -3.29; W -2.78 0.42 2.00; W -1.65 2.90 0.92; W -2.35 -1.82 -1.97"}, "at_the_top": {"neighbours": {"N": {"count": 1, "shortest_Å": 2.22, "mean_Å": 2.22}, "W": {"count": 8, "shortest_Å": 2.48, "mean_Å": 2.86}}, "charge_e": -0.23, "volume_Å³": 18.0, "moment_μB": 0.7, "cell's_moment_μB": 0.8, "moment's_size_in_each_method_μB": {"r²SCAN": 0.7, "PBEsol": 0.0, "RPBE": 0.0}, "atoms_near": "N -0.15 0.28 -2.20; W 1.42 -1.00 -1.77; W 0.83 0.25 2.50; W -1.44 1.81 -1.31; N -1.12 -0.59 2.35; N -0.12 1.98 1.92; W -1.65 -1.19 -2.07; W 2.06 -1.73 1.14; W 0.12 -2.93 -0.59; W -2.04 1.16 1.98; W 2.84 1.29 -0.55; N -1.93 -2.59 -0.71"}, "moving_most_across_the_top": "the guest", "at_the_end": {"neighbours": {"N": {"count": 2, "shortest_Å": 2.04, "mean_Å": 2.11}, "W": {"count": 8, "shortest_Å": 2.57, "mean_Å": 2.84}}, "charge_e": -0.19, "volume_Å³": 17.8, "moment_μB": 0.0}, "jump_Å": 2.13, "neighbours_left_behind": 8, "other_atoms_that_moved_over_1_Å": [], "band": [[0.0, 0.0], [0.3, 0.38], [1.0, 1.29], [1.3, 1.12], [1.7, 1.16], [2.0, 0.84], [2.1, 0.32]], "moved_with_spin": false, "rise_in_the_cell's_pressure_from_start_to_top_GPa": -0.25, "estimated_change_at_a_relaxed_volume_eV": {"barrier": -0.02}}}, {"hop": 2, "cell": 1, "between_sites_of": "W", "barrier_eV": {"r²SCAN": 1.52, "PBEsol": 1.33, "RPBE": 1.37}, "end_over_start_eV": {"r²SCAN": 1.36, "PBEsol": 1.13, "RPBE": 1.24}, "substitution_energy_eV": {"r²SCAN": -0.16, "PBEsol": -0.11, "RPBE": -0.14}, "binding_to_the_vacancy_eV": {"r²SCAN": 0.03, "PBEsol": 0.0, "RPBE": 0.04}, "activation_over_the_host's_own_atom_eV": {"r²SCAN": -0.29, "PBEsol": -0.28, "RPBE": -0.29}, "barrier_of_the_host's_own_atom_eV": {"r²SCAN": 1.78, "PBEsol": 1.6, "RPBE": 1.62}, "vacancy's_formation_energy_with_no_guest_eV": {"r²SCAN": 1.09, "PBEsol": 1.42, "RPBE": 1.06}, "log10_of_the_hop's_rate_per_s": {"100 °C": {"r²SCAN": -7.7, "PBEsol": -5.0, "RPBE": -5.6, "spread": 2.7}, "400 °C": {"r²SCAN": 1.8, "PBEsol": 3.2, "RPBE": 2.9, "spread": 1.4}}, "in_r²SCAN": {"with_no_vacancy": {"distance_from_the_site_Å": 0.2, "neighbours": {"W": {"count": 12, "shortest_Å": 2.57, "mean_Å": 2.88}}, "charge_e": -0.72, "volume_Å³": 16.8, "moment_μB": 0.0}, "at_the_start": {"neighbours": {"W": {"count": 11, "shortest_Å": 2.47, "mean_Å": 2.88}}, "charge_e": -0.69, "volume_Å³": 18.3, "moment_μB": 0.0, "atoms_near": "W -1.74 1.44 0.99; W 1.99 -1.16 -1.30; W 2.35 0.22 1.34; W -2.08 -1.50 1.01; W 0.84 1.14 -2.45; W 0.69 -2.44 1.37; W -0.44 -0.25 2.88; W -0.35 -2.78 -1.09; W 0.63 2.16 2.09; W 0.19 3.08 -0.41; W -0.75 -0.84 -3.10; N 2.04 2.45 -1.16"}, "at_the_top": {"neighbours": {"N": {"count": 1, "shortest_Å": 2.57, "mean_Å": 2.57}, "W": {"count": 11, "shortest_Å": 2.52, "mean_Å": 2.97}}, "charge_e": -0.39, "volume_Å³": 17.8, "moment_μB": 0.6, "cell's_moment_μB": 0.7, "moment's_size_in_each_method_μB": {"r²SCAN": 0.6, "PBEsol": 0.0, "RPBE": 0.0}, "atoms_near": "W 2.27 0.53 -0.97; W 0.75 -1.60 -1.86; N -1.24 2.01 -1.00; W 0.01 0.78 2.45; N -2.87 -0.49 -0.31; W -1.41 -2.65 -0.06; W -2.03 -1.00 -2.02; W -2.56 0.03 1.67; W -0.45 -1.95 2.35; W -1.35 2.63 0.93; W -0.83 1.10 -2.80; W 1.70 2.57 1.04; W 0.55 3.07 -1.33"}, "moving_most_across_the_top": "the guest", "at_the_end": {"neighbours": {"N": {"count": 1, "shortest_Å": 2.08, "mean_Å": 2.08}, "W": {"count": 12, "shortest_Å": 2.53, "mean_Å": 3.01}}, "charge_e": -0.33, "volume_Å³": 17.3, "moment_μB": 0.0}, "jump_Å": 2.44, "neighbours_left_behind": 6, "other_atoms_that_moved_over_1_Å": [], "band": [[0.0, 0.0], [0.4, 0.25], [0.9, 0.57], [1.3, 0.99], [1.8, 1.35], [2.2, 1.51], [2.4, 1.31]], "moved_with_spin": false, "rise_in_the_cell's_pressure_from_start_to_top_GPa": -0.23, "estimated_change_at_a_relaxed_volume_eV": {"barrier": -0.01}}}, {"hop": 3, "cell": 2, "between_sites_of": "W", "barrier_eV": {"r²SCAN": 2.28, "PBEsol": 2.55, "RPBE": 2.15}, "end_over_start_eV": {"r²SCAN": 1.81, "PBEsol": 1.91, "RPBE": 1.91}, "substitution_energy_eV": {"r²SCAN": 0.37, "PBEsol": 0.46, "RPBE": 0.36}, "binding_to_the_vacancy_eV": {"r²SCAN": 0.35, "PBEsol": 0.3, "RPBE": 0.34}, "activation_over_the_host's_own_atom_eV": {"r²SCAN": -0.8, "PBEsol": -0.55, "RPBE": -0.85}, "barrier_of_the_host's_own_atom_eV": {"r²SCAN": 2.74, "PBEsol": 2.79, "RPBE": 2.66}, "vacancy's_formation_energy_with_no_guest_eV": {"PBEsol": 0.62, "RPBE": 0.01}, "log10_of_the_hop's_rate_per_s": {"100 °C": {"r²SCAN": -18.0, "PBEsol": -21.5, "RPBE": -16.1, "spread": 5.4}, "400 °C": {"r²SCAN": -4.0, "PBEsol": -5.9, "RPBE": -2.9, "spread": 3.0}}, "in_r²SCAN": {"with_no_vacancy": {"distance_from_the_site_Å": 0.2, "neighbours": {"N": {"count": 2, "shortest_Å": 2.14, "mean_Å": 2.16}, "W": {"count": 10, "shortest_Å": 2.69, "mean_Å": 2.89}}, "charge_e": -0.2, "volume_Å³": 16.4, "moment_μB": 0.0}, "at_the_start": {"neighbours": {"N": {"count": 1, "shortest_Å": 2.06, "mean_Å": 2.06}, "W": {"count": 10, "shortest_Å": 2.72, "mean_Å": 2.89}}, "charge_e": -0.42, "volume_Å³": 18.0, "moment_μB": 0.0, "atoms_near": "N -0.93 0.22 -1.83; W 2.10 0.94 1.45; W 1.38 -1.88 1.45; W 2.41 -0.93 -0.94; W -0.33 2.37 1.36; W -1.60 1.98 -1.09; W -0.21 -1.53 -2.40; W 0.07 0.21 2.99; W 1.36 2.54 -0.88; N -0.31 -1.72 2.47; W -2.65 0.28 1.53; W 0.76 1.02 -2.96; N 1.89 -2.88 -0.24; N -3.23 1.55 0.04"}, "at_the_top": {"neighbours": {"N": {"count": 2, "shortest_Å": 2.05, "mean_Å": 2.08}, "W": {"count": 6, "shortest_Å": 2.6, "mean_Å": 2.78}}, "charge_e": 0.12, "volume_Å³": 16.9, "moment_μB": 0.6, "cell's_moment_μB": 0.7, "moment's_size_in_each_method_μB": {"r²SCAN": 0.6, "PBEsol": 0.0, "RPBE": 0.0}, "atoms_near": "N -1.20 -1.55 0.59; N 0.59 1.19 -1.63; W -0.57 -0.95 2.35; N -0.60 -1.51 -2.09; W 0.20 -2.57 -0.64; W -1.34 1.51 1.80; W 1.16 -0.52 -2.42; W -0.23 2.75 -0.80; N -2.90 0.43 0.50; W 2.73 -0.61 1.38; N 1.28 -0.71 2.83; N -1.93 2.69 0.22; N -2.59 0.98 -2.28"}, "moving_most_across_the_top": "the guest", "at_the_end": {"neighbours": {"N": {"count": 4, "shortest_Å": 2.01, "mean_Å": 2.1}, "W": {"count": 9, "shortest_Å": 2.79, "mean_Å": 3.05}}, "charge_e": 0.6, "volume_Å³": 15.2, "moment_μB": 0.0}, "jump_Å": 3.19, "neighbours_left_behind": 8, "other_atoms_that_moved_over_1_Å": [], "band": [[0.0, 0.0], [0.0, 0.13], [0.2, 0.2], [0.9, 1.38], [0.1, 0.15], [0.0, 0.16], [0.1, 0.45], [0.7, 0.82], [1.8, 2.44], [2.4, 2.04], [3.2, 1.85]], "moved_with_spin": false, "rise_in_the_cell's_pressure_from_start_to_top_GPa": 1.33, "estimated_change_at_a_relaxed_volume_eV": {"barrier": 0.0}}}, {"hop": 4, "cell": 3, "between_sites_of": "W", "barrier_eV": {"r²SCAN": 1.47, "PBEsol": 1.23, "RPBE": 1.47}, "end_over_start_eV": {"r²SCAN": 1.04, "PBEsol": 0.94, "RPBE": 1.08}, "substitution_energy_eV": {"r²SCAN": -0.38, "RPBE": -0.32}, "binding_to_the_vacancy_eV": {"r²SCAN": 0.13, "PBEsol": 0.1, "RPBE": 0.12}, "activation_over_the_host's_own_atom_eV": {"r²SCAN": 0.42, "PBEsol": 0.35, "RPBE": 0.46}, "barrier_of_the_host's_own_atom_eV": {"r²SCAN": 0.93, "PBEsol": 0.78, "RPBE": 0.89}, "vacancy's_formation_energy_with_no_guest_eV": {"PBEsol": 1.9, "RPBE": 1.42}, "log10_of_the_hop's_rate_per_s": {"100 °C": {"r²SCAN": -7.0, "PBEsol": -3.8, "RPBE": -7.0, "spread": 3.2}, "400 °C": {"r²SCAN": 2.1, "PBEsol": 3.9, "RPBE": 2.1, "spread": 1.8}}, "in_r²SCAN": {"with_no_vacancy": {"distance_from_the_site_Å": 0.1, "neighbours": {"W": {"count": 12, "shortest_Å": 2.59, "mean_Å": 2.89}}, "charge_e": -0.72, "volume_Å³": 17.2, "moment_μB": 0.0}, "at_the_start": {"neighbours": {"W": {"count": 9, "shortest_Å": 2.51, "mean_Å": 2.79}}, "charge_e": -0.75, "volume_Å³": 18.7, "moment_μB": 0.0, "atoms_near": "W 1.72 -1.49 1.06; W -0.72 -2.45 -0.20; W 0.15 1.36 -2.21; W 1.50 2.25 0.02; W -1.36 1.87 1.45; W -1.96 -0.86 1.78; W -0.99 -0.94 -2.58; W 2.65 -0.03 -1.24; N -0.05 3.12 -1.11; W -0.19 0.29 3.32; N -2.71 2.24 -0.76"}, "at_the_top": {"neighbours": {"N": {"count": 1, "shortest_Å": 2.11, "mean_Å": 2.11}, "W": {"count": 10, "shortest_Å": 2.56, "mean_Å": 3.0}}, "charge_e": -0.19, "volume_Å³": 16.9, "moment_μB": 0.0, "atoms_near": "N -1.34 1.52 -0.60; W -0.05 1.41 2.14; W -0.57 -1.34 2.22; W 0.27 -1.39 -2.27; W 1.41 1.14 -2.04; N -2.61 -0.75 -0.59; W 0.70 -2.74 0.17; N 1.24 2.63 -0.68; W 2.60 1.52 0.48; W -2.02 -2.58 0.08; W -2.94 -0.32 1.43; W 3.25 -0.61 -0.83; W -2.45 2.27 0.95; W -0.73 3.10 -1.65; N -1.19 -0.82 -3.30"}, "moving_most_across_the_top": "the guest", "at_the_end": {"neighbours": {"N": {"count": 2, "shortest_Å": 2.03, "mean_Å": 2.07}, "W": {"count": 9, "shortest_Å": 2.59, "mean_Å": 2.9}}, "charge_e": -0.08, "volume_Å³": 16.8, "moment_μB": 0.0}, "jump_Å": 2.15, "neighbours_left_behind": 4, "other_atoms_that_moved_over_1_Å": [], "band": [[0.0, 0.0], [0.1, -0.04], [0.0, 0.01], [0.1, 0.34], [0.1, 0.37], [0.3, 0.58], [0.8, 1.05], [1.4], [2.0, 0.89], [2.0, 0.89], [2.1, 1.03]], "band's_warnings": ["neb_end_point"], "moved_with_spin": false, "rise_in_the_cell's_pressure_from_start_to_top_GPa": -1.23, "estimated_change_at_a_relaxed_volume_eV": {"barrier": -0.07}}}], "run_times": ["r²SCAN relaxations and elastic bands in our DFT code, for a hop into a vacancy, 8 runs (107 atoms): 28 to 108 s each on one H200.", "searches for lower electronic states, and single points in r²SCAN, PBEsol and RPBE, in our DFT code, 15 runs (107 to 108 atoms): 32 to 122 s each on one H200.", "a search for paths on the learned potential PET-MAD-S 1.6, 4 runs (107 atoms): 298 to 825 s each on 4 vCPUs (AMD EPYC, Intel Xeon).", "r²SCAN relaxations in our DFT code, of a guest on the host's site, 4 runs (108 atoms): 14 to 24 s each on one H200.", "r²SCAN relaxation of an element's crystal in our DFT code, 2 runs (1 to 2 atoms): 9 to 12 s each on 8 vCPUs (AMD EPYC).", "PBEsol relaxation of an element's crystal in our DFT code, 2 runs (1 to 2 atoms): 7 to 9 s each on 8 vCPUs (AMD EPYC).", "RPBE relaxation of an element's crystal in our DFT code, 2 runs (1 to 2 atoms): 8 s each on 8 vCPUs (AMD EPYC)."]}